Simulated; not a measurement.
{"formula": "B6O", "space_group": "Cmcm", "property": "orbital make-up of the electronic states", "method": {"name": "r²SCAN, with Löwdin's projections of the states", "program": "our DFT code", "known_error": "In our tests on 61 crystals, our DFT code and VASP agreed within 0.05 eV on a centre and 1 point on a share nine times in ten, but another choice of orbitals often changes a share by 10 to 60% of itself, and typically moves a centre by 0.1 eV, or by 0.3 for an early metal's d and 0.7 for a metal's p."}, "notes": ["Our DFT code projects the states on free atoms' orbitals, made orthogonal by Löwdin's method, and our own script averages over energy, so counts and shares are approximate.", "A shell's centre is the mean energy of the middle 80% of its filled states, over all its element's atoms, and its marks are the means around their 10% and 90% points. Its count includes its share of the bonds, so a formally empty shell has one too.", "Energies are from the valence-band top, and states are counted down to −12 eV. A shell may have gaps between its marks, so its centre is a mean and needn't be a level. Weight in a distant band can pull a mark far out, and the centre too.", "The shares of the highest filled and the lowest empty state are means over any states that are degenerate with them. Those within 0.3 eV can differ, since a flatter band nearby can outweigh that state.", "The remaining notes are on the crystal's structure and ground state.", "The gap in r²SCAN is typically 20 to 30% too narrow, by our tests."], "caution": "Some of these results are doubtful; see the notes after them.", "values": {"filled_shells": {"B 2p": {"electrons_per_atom": 2.1, "centre_eV": -4.56, "lower_mark_eV": -10.0, "upper_mark_eV": -1.2}, "O 2p": {"electrons_per_atom": 4.6, "centre_eV": -7.13, "lower_mark_eV": -10.2, "upper_mark_eV": -2.7}}, "shares_within_0.3_eV_of_the_valence_band_top_percent": {"B 2p": 79, "O 2p": 18, "the rest": 3}, "shares_within_0.3_eV_of_the_conduction_band_bottom_percent": {"B 2p": 40, "O 2p": 3, "the rest": 57}, "shares_of_the_highest_filled_state_percent": {"B 2p": 78, "O 2p": 19, "the rest": 3}, "shares_of_the_lowest_empty_state_percent": {"B 2p": 38, "O 2p": 3, "the rest": 59}}, "structure": {"cell": {"a": 5.372, "b": 8.749, "c": 8.704}, "sites": [["B", "8f", 0, 0.0494, 0.0834], ["B", "8f", 0, 0.2559, 0.0876], ["B", "8g", 0.1653, 0.3242, 0.25], ["B", "8g", 0.1658, 0.9875, 0.25], ["B", "16h", 0.2373, 0.3454, 0.6492], ["O", "8f", 0, 0.3403, 0.561]], "relaxed_in": "r²SCAN", "starting_structure": "a calculated one from the Open Quantum Materials Database"}, "ground_state": {"method": "r²SCAN", "program": "our DFT code", "energy_above_hull_meV_per_atom": 0, "magnetic_order": "none"}, "notes_on_the_results": {"notes": ["What a shell has below the lowest energy that is counted, as in the 2s bands of N, O and F, is left out, so its count can be short. That limit may run through a band here, so the marks and centres of O 2p may depend on it.", "The rest of the states lies in shells that aren't named, such as most elements' outer s, or in no orbital, as between the atoms. At the conduction-band bottom it is so large that the named shells are a poor description."]}, "run_times": {"this_property": ["Our DFT code, r²SCAN single point with density of states (28 atoms, 108 k-points, 1,008-point k-mesh for the density of states): 19 s on 16 vCPUs (AMD EPYC)."]}}